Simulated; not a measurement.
{"formula": "TaB2", "space_group": "P6/mmm", "property": "sound speeds, the Debye temperature, and rough estimates of the thermal conductivity", "method": {"name": "Christoffel's equation for sound, starting from the crystal as relaxed in optB88-vdW", "program": "VASP 6.6.1", "run_in": "optB88-vdW", "by_quantity": ["Debye temperature, longitudinal speed of sound, transverse speed of sound: optB88-vdW, from the elastic constants"], "in_general": "The elastic constants, from strained cells in the ground state's own method, give the speeds and the Debye temperature. Cahill's model gives the conductivity of a glass, and Slack's formula a rough one for the crystal, with no scattering calculated and the anharmonicity guessed from Poisson's ratio. In our test on 51 measured crystals, with r²SCAN's elastic constants, Slack's was typically off by a factor of 2.6, either way. The ground state's own program gives the stresses. Our own scripts fit the elastic constants to them, and apply the published formulas."}, "structure": {"cell": {"a": 3.094, "c": 3.351}, "sites": [["Ta", "1a", 0, 0, 0], ["B", "2d", "1/3", "2/3", 0.5]], "relaxed_in": "optB88-vdW", "starting_structure": "a measured one from the Crystallography Open Database"}, "values": {"longitudinal_sound_speed_of_a_polycrystal_in_km/s": 6.71, "shear_sound_speed_of_a_polycrystal_in_km/s": 3.9, "Debye_mean_of_the_sound_speeds_in_km/s": 4.31, "highest_sound_speed_in_any_direction_in_km/s": 6.94, "lowest_sound_speed_in_any_direction_in_km/s": 3.39, "acoustic_impedance_of_a_polycrystal_in_MRayl": 81.3, "Debye_temperature_from_the_elastic_constants_in_K": 612, "least_lattice_thermal_conductivity_at_300_K_by_Cahill's_model_in_W/(m_K)": 1.44, "lattice_thermal_conductivity_at_300_K_by_Slack's_formula_in_W/(m_K)": null}, "notes_on_the_results": {"notes": ["Sound, from the elastic constants by VASP's optB88-vdW: in a polycrystal 6.71 km/s lengthwise and 3.90 in shear, from a bulk modulus of 300 GPa, a shear modulus of 185 GPa and a density of 12.11 g/cm³. Its acoustic impedance is 81.3 MRayl.", "The three waves' speeds in km/s are 6.93, 4.26 and 4.01 along a; 5.86, 4.01 and 4.01 along c. Over all directions they range from 3.39 to 6.94.", "Debye temperature: 612 K, from a mean speed of 4.31 km/s, which is over the single crystal's directions and weights the slowest waves most.", "Cahill's model gives 1.44 W/(m K) at 300 K for the conductivity that its lattice would have as a glass, which is roughly the least that it could have.", "In optB88-vdW it is a metal, whose electrons carry and scatter heat, so Slack's estimate is left out."]}, "run_times": {"this_calculation": ["The learned potential PET-OMat, finite-difference Hessian to precondition DFT's relaxation, 4 runs (3 atoms): 1 to 9 s each on 4 vCPUs (AMD EPYC), summing to 20 s.", "VASP, optB88-vdW relaxation in a fixed cell for the elastic constants, 4 runs (3 atoms, 12,672 k-points): from 53 s (1 step) to 7.9 min (2 steps) on 16 vCPUs, summing to 14 min.", "Together these used 3.7 vCPU-hours."]}}